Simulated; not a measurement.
{"formula": "Tl2VCl5", "space_group": "P4/mmm", "property": "band gap", "method": {"name": "HSE06, without phonons or spin–orbit coupling, but for the values that name the coupling", "program": "dft", "known_error": "In our tests on 44 magnetic insulators of 3d metals, HSE06 missed the measured gap, mostly an edge of absorption, by 0.7 eV on average, and was usually too wide."}, "notes": ["Whether the gap is direct is judged in the zone of the magnetic cell, which is twice as large as the crystal's primitive cell and folds its bands.", "Excitations within a partly filled d shell can absorb light far below this gap.", "That is with the moments along c, and is only an estimate, since a magnet's band edges may be other states in the two methods.", "The remaining notes are on the crystal's structure and ground state.", "r²SCAN+U+rVV10 can choose the wrong magnetic order, or give one to a crystal that really has none."], "structure": {"cell": {"a": 6.849, "c": 4.787}, "sites": [["Tl", "2e", 0, 0.5, 0.5], ["V", "1a", 0, 0, 0], ["Cl", "1b", 0, 0, 0.5], ["Cl", "4j", 0.2437, 0.2437, 0]], "relaxed_in": "r²SCAN+U+rVV10 (U = 1 eV on V)", "starting_structure": "a calculated one, made by putting other elements into a structure from the Materials Project or the Crystallography Open Database and relaxing it with the learned potential PET-OMat"}, "values": {"band_gap_eV": 2.86, "gap_type": "indirect", "least_direct_gap_eV": 2.97, "band_gap_with_spin_orbit_eV": 2.84, "sizes_of_the_largest_moments_within_atomic_spheres_μB": {"V": 1.74}}, "ground_state": {"method": "r²SCAN+U+rVV10", "program": "dft", "energy_above_hull_meV_per_atom": 30, "band_gap_eV": 1.59, "band_gap_with_spin_orbit_eV": 1.57, "magnetic_order": "antiferromagnetic"}, "notes_on_the_results": {"notes": ["The gap with spin–orbit coupling is HSE06's, less the 0.02 eV that the coupling takes from the gap in r²SCAN+U+rVV10 on this structure."]}, "run_times": {"this_property": ["HSE06 single point with band energies (16 atoms, 3×3×3 k-mesh, bands at 5 k-points, spin-polarised): 37 s on 16 vCPUs (Intel Xeon)."]}}